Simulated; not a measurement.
{"formula": "RhCu3", "space_group": "Pm-3m", "property": "Bader charges", "method": {"name": "r²SCAN, with Bader's analysis of the density", "program": "our DFT code", "known_error": "In our tests on over 100 crystals, our DFT code's and VASP's mean charges of an element differed by 0.01 e in the median, and by about 0.3 e at most, in perchlorates, where our DFT code's match a calculation with all the electrons."}, "notes": ["A Bader charge is not an oxidation state: in a salt it's usually smaller, and in an alloy it also counts how the atoms share the space.", "Our own script averages the atoms' charges, and gives any maximum of the density on a bond between two like atoms of a non-metal or metalloid to those atoms.", "Electrons between the atoms, as in an electride, count as an atom's unless the density has a maximum there."], "structure": {"cell": {"a": 3.647}, "sites": [["Rh", "1a", 0, 0, 0], ["Cu", "3c", 0, 0.5, 0.5]], "relaxed_in": "r²SCAN", "starting_structure": "a calculated one from the Open Quantum Materials Database"}, "values": {"mean_charges_e": {"Rh": -0.38, "Cu": 0.13}, "mean_basin_volumes_Å3": {"Rh": 15.5, "Cu": 11.0}}, "ground_state": {"method": "r²SCAN", "program": "our DFT code", "energy_above_hull_meV_per_atom": 41, "magnetic_order": "none"}, "notes_on_the_results": {"notes": ["The remaining notes are on the crystal's structure and ground state.", "Another structure of this formula, one from Alexandria in space group Pnma, lies 31 meV per atom below the crystal."]}, "run_times": {"this_property": ["Our DFT code, r²SCAN single point with Bader charges (4 atoms, 4,394 k-points): 11 s on 4 vCPUs (Intel Xeon)."]}}